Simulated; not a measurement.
{"material": "amorphous SiO₂/largely crystalline HfO₂ with an oxide layer of 50% La and 50% Pr", "family": "dipole layers between amorphous silica and largely crystalline hafnia", "design": {"dopant": "Pr", "codopant": "La", "share": 50}, "added_cations_1e14_per_cm2": {"La": 3.63, "Pr": 3.63}, "method": "Learned potentials made this structure. NEP89 quenched the two films, and PET-MAD relaxed them, and then, with every mass set to 25 u, melted the middle of the stack at 5000 K, held it at 3200 K for 4.5 ps, cooled it to 1400 K in 9 ps and then to 100 K, and relaxed it. r²SCAN in our DFT code at 500 eV (PAW, Γ point, dipole correction) then relaxed it for up to 12 steps, towards 0.12 eV/Å. Atoms tagged 0 stayed where the potentials put them, and those tagged 2 moved as one body. The undoped stacks' and crystalline oxides' values were calculated beforehand in our DFT code, with the same PAW files. A threshold shift is the vacuum step of a blank, which is the same stack with a layer of HfO₂, less this stack's. The learned potential is poor for open 4f shells, so it melted La in place of Pr, and only the DFT relaxation tells the two apart. There Pr is trivalent, with its 4f electrons held in the core, so their levels are left out of the gap.", "check_against_measurements": "This method missed its check: for six elements, differences between mean shifts were 0.32 V off, where 0.25 was allowed and predicting no change gives 0.44. That supports a large change's direction, and not its size. The other quantities are unchecked. No measured shift was compared for Pr.", "limits": "There is no silicon channel, gate metal or fixed charge, and the layer was put at the interface by hand. The potentials have no explicit long-range electrostatics. PET-MAD's energies favour large dipoles more than r²SCAN's do, so it probably exaggerates differences between layers. The slab's free faces can set its gap. The melt's height is fixed by an assumed volume for each oxide, which the added thickness mostly repeats.", "note": "This is one small glass. Its step scatters from glass to glass by 0.6 to 1.2 V, depending on the layer, so only the mean of many is a prediction. A state's shares are as our DFT code divides it among the atoms, and another division would give other shares.", "caution": "Some of these results are doubtful; see the notes after them.", "zero_of_the_shifts": "The blank only adds HfO₂ to HfO₂, which should shift nothing, yet its vacuum step lies 0.26 ± 0.05 V from that of the stack with no layer, for an unknown cause. So the zero of these shifts is unsure by about that much, and those from the blank were mostly more negative than the measured ones.", "threshold_shift_of_all_cells_V": {"mean": -0.665, "standard_error": 0.074, "cells": 126, "mean_from_the_stack_with_no_layer": -0.4}, "r2SCAN": {"vacuum_step_hafnia_less_silica_eV": -0.776, "slab_gap_eV": 4.432, "highest_filled_state_shares": {"Si": 0.02, "O": 0.94, "Hf": 0.02, "La": 0.01, "Pr": 0.01}, "lowest_empty_state_shares": {"Si": 0.0, "O": 0.4, "Hf": 0.56, "La": 0.04, "Pr": 0.0}, "threshold_shift_V": -1.529, "largest_force_left_eV_per_angstrom": 0.078, "dopants": {"La": {"effective_coordination_number": 5.08, "oxygen_bond_angstrom": 2.411, "share_of_its_oxygens_on_Si": 0.7, "share_of_its_oxygens_on_Hf": 0.35}, "Pr": {"effective_coordination_number": 5.83, "oxygen_bond_angstrom": 2.438, "share_of_its_oxygens_on_Si": 0.76, "share_of_its_oxygens_on_Hf": 0.24}}, "Si_O_Si_bridges": 38, "oxygens_on_one_Si": 20, "O_O_bonds": 0}, "structure_from_the_learned_potentials": {"cell_angstrom": [10.5, 10.5, 30.0], "elements": "Si O Si Si Si O O Si O O Si O O O O O Si O Si O O O O Si O Si Si O O O O Si O O O Si Si Si O O O Si Si Si Si O Si O O O O O O Si O O Si O O O O O O O O O Si O O Si O O Hf Hf O O O O Hf O Hf O O O O O O O Hf O O O O Hf Hf O O O Hf Hf O O Hf Hf O O O Hf O O O O O O O Hf Hf O Hf O O O O O O O O Hf O Hf O Hf Hf O O Hf O Hf O Hf O Hf Hf O La Pr La O La O O O O Pr Pr O O La O O O O O Pr", "tags": "00010100000110000111010101100011010000111011011010101100001101001110101121222121112211121121222212212221221122112221221111221112121121122122111111111111111111111111", "positions_angstrom": [[4.517, 4.554, 6.452], [3.075, 4.313, 7.146], [4.161, 9.939, 6.469], [9.414, 5.734, 17.042], [8.043, 7.101, 6.535], [4.175, 0.632, 10.519], [4.951, 3.144, 5.796], [3.866, 0.668, 8.95], [1.1, 3.578, 8.812], [8.564, 9.489, 8.901], [5.426, 1.963, 6.813], [9.663, 0.675, 10.964], [7.151, 0.92, 10.343], [9.339, 2.092, 8.54], [1.422, 2.11, 6.705], [8.844, 5.83, 5.938], [1.598, 0.598, 7.286], [6.169, 5.782, 14.498], [3.111, 5.524, 13.386], [7.989, 9.128, 11.449], [9.036, 8.365, 6.597], [9.844, 6.525, 12.021], [6.899, 2.22, 7.378], [6.919, 8.992, 12.738], [2.257, 0.732, 8.764], [5.973, 5.915, 12.917], [8.336, 10.376, 10.359], [7.51, 6.721, 8.033], [4.508, 1.939, 8.167], [8.569, 0.456, 6.644], [4.433, 5.652, 12.464], [7.808, 9.576, 15.742], [5.689, 4.797, 7.559], [0.018, 5.19, 14.294], [2.621, 10.382, 6.25], [6.006, 6.187, 8.331], [9.541, 4.578, 6.654], [8.461, 1.982, 7.159], [7.056, 4.923, 12.24], [5.99, 6.063, 9.897], [6.386, 7.458, 12.419], [9.264, 9.726, 7.434], [0.32, 6.399, 13.279], [0.118, 8.245, 15.676], [1.624, 3.633, 7.259], [0.644, 2.236, 12.506], [1.891, 2.46, 13.536], [5.227, 0.574, 5.998], [0.269, 7.828, 14.141], [0.638, 4.596, 6.395], [2.61, 3.948, 13.45], [5.017, 7.252, 7.611], [1.422, 9.136, 16.118], [3.105, 9.357, 15.927], [9.304, 4.631, 8.288], [4.519, 5.859, 5.461], [5.155, 7.275, 5.984], [0.322, 10.137, 7.478], [8.941, 8.203, 19.021], [3.22, 0.426, 16.333], [6.736, 7.377, 5.6], [9.453, 9.354, 15.933], [4.384, 8.617, 5.563], [4.37, 9.854, 8.109], [7.56, 8.968, 14.222], [9.67, 3.433, 10.73], [9.69, 2.116, 11.797], [8.979, 3.137, 6.137], [3.546, 9.015, 14.433], [10.008, 3.449, 9.173], [1.894, 6.379, 12.719], [5.768, 10.109, 12.646], [3.668, 2.903, 23.018], [1.93, 6.457, 20.396], [8.911, 1.492, 22.533], [3.67, 1.53, 24.493], [1.921, 4.02, 22.716], [1.918, 10.372, 18.804], [0.169, 2.906, 23.014], [7.105, 2.57, 20.815], [5.462, 1.159, 20.385], [0.142, 5.376, 20.642], [5.417, 1.492, 22.532], [3.666, 6.79, 24.464], [7.365, 0.582, 15.934], [0.137, 7.853, 20.92], [3.67, 0.084, 20.604], [1.923, 9.277, 22.704], [5.43, 6.39, 20.407], [5.461, 7.717, 18.878], [7.169, 4.351, 24.537], [1.843, 7.903, 19.017], [3.665, 4.348, 24.539], [0.172, 8.16, 22.985], [5.417, 5.498, 24.102], [8.917, 4.018, 22.722], [7.337, 0.097, 20.272], [3.674, 9.586, 24.523], [8.921, 0.236, 24.11], [0.225, 9.219, 19.39], [5.416, 4.018, 22.727], [0.171, 4.351, 24.531], [7.171, 8.157, 22.989], [3.635, 3.868, 19.008], [0.168, 6.79, 24.456], [5.414, 6.745, 22.51], [3.591, 2.626, 20.758], [8.884, 6.65, 20.412], [5.426, 9.275, 22.708], [1.921, 6.75, 22.506], [0.228, 0.079, 20.863], [5.338, 5.118, 18.662], [7.166, 1.532, 24.494], [0.173, 9.588, 24.523], [0.17, 1.532, 24.484], [9.012, 1.322, 20.344], [3.673, 8.158, 22.986], [7.166, 6.791, 24.465], [7.028, 3.771, 18.943], [3.716, 7.868, 20.803], [6.981, 3.519, 16.95], [9.679, 0.316, 18.583], [8.913, 6.747, 22.507], [7.175, 9.587, 24.528], [9.112, 5.577, 18.649], [3.663, 5.334, 20.553], [5.374, 2.504, 18.875], [1.92, 5.498, 24.095], [8.073, 5.929, 16.233], [7.166, 2.904, 23.02], [0.214, 2.648, 20.854], [7.028, 9.038, 18.974], [8.918, 5.498, 24.097], [3.655, 3.598, 17.009], [7.225, 5.34, 20.384], [5.424, 0.236, 24.112], [1.924, 1.494, 22.531], [0.141, 3.979, 19.202], [8.921, 9.275, 22.705], [1.924, 0.236, 24.109], [5.356, 10.291, 18.756], [1.953, 1.26, 20.43], [3.646, 9.081, 19.117], [7.123, 7.878, 20.812], [0.919, 1.034, 16.911], [8.112, 6.446, 10.682], [6.04, 2.021, 12.032], [3.812, 8.423, 17.05], [5.568, 6.602, 16.537], [3.379, 5.984, 14.912], [1.901, 5.092, 18.717], [1.313, 2.407, 15.058], [0.009, 6.938, 16.67], [5.357, 1.866, 16.289], [7.91, 3.961, 14.678], [8.909, 2.879, 19.014], [1.683, 2.532, 18.754], [3.431, 9.845, 12.365], [8.429, 2.299, 12.762], [10.228, 4.287, 16.989], [3.014, 1.353, 13.196], [6.025, 2.706, 14.216], [7.058, 8.643, 16.878], [1.846, 4.644, 16.022]]}, "structure_after_r2SCAN": {"cell_angstrom": [10.5, 10.5, 30.0], "elements": "Si O Si Si Si O O Si O O Si O O O O O Si O Si O O O O Si O Si Si O O O O Si O O O Si Si Si O O O Si Si Si Si O Si O O O O O O Si O O Si O O O O O O O O O Si O O Si O O Hf Hf O O O O Hf O Hf O O O O O O O Hf O O O O Hf Hf O O O Hf Hf O O Hf Hf O O O Hf O O O O O O O Hf Hf O Hf O O O O O O O O Hf O Hf O Hf Hf O O Hf O Hf O Hf O Hf Hf O La Pr La O La O O O O Pr Pr O O La O O O O O Pr", "tags": "00010100000110000111010101100011010000111011011010101100001101001110101121222121112211121121222212212221221122112221221111221112121121122122111111111111111111111111", "positions_angstrom": [[4.517, 4.554, 6.452], [3.075, 4.313, 7.146], [4.161, 9.939, 6.469], [9.457, 5.447, 16.834], [8.043, 7.101, 6.535], [4.211, 0.635, 10.497], [4.951, 3.144, 5.796], [3.866, 0.668, 8.95], [1.1, 3.578, 8.812], [8.564, 9.489, 8.901], [5.426, 1.963, 6.813], [9.684, 0.588, 10.918], [7.157, 0.853, 10.286], [9.339, 2.092, 8.54], [1.422, 2.11, 6.705], [8.844, 5.83, 5.938], [1.598, 0.598, 7.286], [6.215, 5.601, 14.309], [3.164, 5.323, 13.28], [8.007, 9.03, 11.383], [9.036, 8.365, 6.597], [9.972, 6.315, 11.754], [6.899, 2.22, 7.378], [6.922, 8.871, 12.652], [2.257, 0.732, 8.764], [6.01, 5.779, 12.738], [8.346, 10.326, 10.347], [7.51, 6.721, 8.033], [4.508, 1.939, 8.167], [8.569, 0.456, 6.644], [4.468, 5.465, 12.328], [7.831, 9.3, 15.634], [5.689, 4.797, 7.559], [-0.0, 4.89, 14.049], [2.621, 10.382, 6.25], [6.006, 6.187, 8.331], [9.541, 4.578, 6.654], [8.461, 1.982, 7.159], [7.129, 4.841, 12.049], [5.94, 6.083, 9.884], [6.38, 7.351, 12.291], [9.264, 9.726, 7.434], [0.336, 6.126, 13.081], [0.128, 7.944, 15.501], [1.624, 3.633, 7.259], [0.737, 2.081, 12.369], [1.97, 2.254, 13.407], [5.227, 0.574, 5.998], [0.17, 7.533, 13.962], [0.638, 4.596, 6.395], [2.691, 3.74, 13.349], [5.017, 7.252, 7.611], [1.456, 8.837, 15.867], [3.136, 9.06, 15.712], [9.304, 4.631, 8.288], [4.519, 5.859, 5.461], [5.155, 7.275, 5.984], [0.322, 10.137, 7.478], [8.949, 7.868, 18.806], [3.264, 0.125, 16.113], [6.736, 7.377, 5.6], [9.478, 9.055, 15.83], [4.384, 8.617, 5.563], [4.37, 9.854, 8.109], [7.612, 8.768, 14.093], [9.703, 3.357, 10.725], [9.744, 2.027, 11.752], [8.979, 3.137, 6.137], [3.603, 8.715, 14.226], [10.008, 3.449, 9.173], [1.94, 6.157, 12.623], [5.792, 9.994, 12.561], [3.678, 2.512, 22.775], [1.937, 6.092, 20.152], [8.921, 1.101, 22.29], [3.68, 1.139, 24.249], [1.931, 3.63, 22.473], [1.928, 10.019, 18.57], [0.179, 2.515, 22.77], [7.108, 2.21, 20.574], [5.468, 0.81, 20.138], [0.154, 5.007, 20.406], [5.426, 1.101, 22.289], [3.676, 6.399, 24.22], [7.366, 0.29, 15.871], [0.159, 7.485, 20.674], [3.67, -0.282, 20.384], [1.933, 8.886, 22.461], [5.432, 6.029, 20.178], [5.455, 7.367, 18.662], [7.178, 3.96, 24.293], [1.86, 7.547, 18.785], [3.675, 3.957, 24.295], [0.182, 7.77, 22.741], [5.426, 5.108, 23.859], [8.927, 3.627, 22.478], [7.357, -0.25, 20.041], [3.684, 9.196, 24.279], [8.931, -0.155, 23.867], [0.238, 8.863, 19.158], [5.426, 3.627, 22.483], [0.18, 3.96, 24.288], [7.181, 7.766, 22.745], [3.651, 3.512, 18.772], [0.178, 6.399, 24.213], [5.424, 6.354, 22.267], [3.616, 2.248, 20.508], [8.896, 6.302, 20.175], [5.436, 8.884, 22.464], [1.931, 6.359, 22.263], [0.239, -0.291, 20.633], [5.343, 4.77, 18.459], [7.176, 1.142, 24.25], [0.183, 9.197, 24.279], [0.18, 1.141, 24.24], [9.022, 0.971, 20.093], [3.682, 7.767, 22.743], [7.176, 6.4, 24.222], [7.04, 3.438, 18.71], [3.723, 7.492, 20.574], [7.008, 3.29, 16.719], [9.704, -0.008, 18.366], [8.922, 6.356, 22.264], [7.185, 9.196, 24.284], [9.135, 5.245, 18.426], [3.661, 4.962, 20.322], [5.396, 2.15, 18.609], [1.93, 5.108, 23.852], [8.145, 5.712, 16.011], [7.176, 2.513, 22.776], [0.229, 2.285, 20.605], [7.026, 8.688, 18.769], [8.928, 5.107, 23.854], [3.702, 3.314, 16.775], [7.243, 4.991, 20.146], [5.433, -0.155, 23.868], [1.934, 1.103, 22.288], [0.149, 3.627, 18.961], [8.931, 8.884, 22.462], [1.934, -0.155, 23.865], [5.361, 9.935, 18.558], [1.959, 0.897, 20.186], [3.656, 8.732, 18.902], [7.124, 7.513, 20.584], [0.933, 0.701, 16.685], [8.119, 6.51, 10.596], [5.998, 1.979, 11.906], [3.824, 8.12, 16.836], [5.515, 6.268, 16.364], [3.427, 5.764, 14.812], [1.914, 4.746, 18.464], [1.376, 2.184, 14.921], [0.092, 6.631, 16.498], [5.378, 1.614, 16.062], [7.947, 3.829, 14.494], [8.917, 2.546, 18.778], [1.696, 2.186, 18.509], [3.484, 9.634, 12.212], [8.506, 2.18, 12.74], [10.228, 3.982, 16.74], [3.081, 1.14, 13.088], [6.004, 2.539, 14.048], [7.063, 8.318, 16.702], [1.86, 4.362, 15.849]]}, "notes_on_the_results": {"known_limit": "Where our DFT code holds a lanthanide's 4f shell in the core, it uses pslibrary's PAW files with an added f projector. That projector was set by agreement with VASP, so a repeat in VASP isn't wholly independent. "}, "run_times": ["melt and quench of 2 cells with the learned potential PET-MAD, 64 runs (164 atoms): 2,612 to 6,873 s each on 4 vCPUs (AMD EPYC, Intel Xeon).", "r²SCAN relaxation in our DFT code, 126 runs (164 atoms): 172 to 1,145 s each on 16 vCPUs (AMD EPYC, Intel Xeon).", "HSE06 single point in our DFT code, 4 runs (164 atoms): 485 to 807 s each on 16 vCPUs (AMD EPYC, Intel Xeon)."]}